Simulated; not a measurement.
{"formula": "HfO2", "space_group": "P4_2/mnm", "property": "point defect", "of": {"defect": "Sc on Hf's site"}, "method": {"name": "HSE06 supercell at one k-point, with the atoms held where r²SCAN left them after a search in PBEsol, and corrected for its size", "program": "VASP 6.6.1, with our DFT code for the band gap and the permittivities, and pydefect 0.10.1 for the correction", "known_error": "Only two deep acceptors' levels were checked, which were 0.06 and 0.13 eV deeper than measured; it binds localised holes less deeply than our study in r²SCAN, by up to 2 eV in the widest gaps."}, "notes": ["Charges from +1 to −1 were calculated, in a supercell of 72 atoms whose images lie 9.7 Å apart. There, at one mean-value k-point, away from Γ, VASP relaxed ten defect structures with PBEsol, and then, with r²SCAN, the best at each charge that the defect held. A relaxation stops, often at its first step in the second functional, once it is predicted to gain under 4 meV more in the first or 8 meV in the second, and that gain is counted. One that runs out of steps may have up to 50 meV left. The size correction (after Kumagai and Oba) uses a static permittivity of 25 to 29 by axis.", "Where Sc has a partly filled d or f shell, its levels are less sure, since its structures and spins come from semilocal functionals, and a hybrid too can misplace such a shell.", "This Sc has no valence electron left to give once the defect's charge is −1, so at +1 the further holes are on the host's atoms. Only the nearest neighbours are listed, so longer bonds may be left out.", "The remaining notes are on the crystal's structure and ground state.", "The gap in r²SCAN is typically 20 to 30% too narrow, by our tests."], "caution": "Some of these results are doubtful; see the notes after them.", "values": {"host_band_gap_eV": 5.63, "stable_charges": [1, -1], "further_charges_may_be_stable": true, "transition_levels": [{"charges": "+1/-1", "above_valence_band_eV": 0.32, "below_conduction_band_eV": 5.31}]}, "structure": {"cell": {"a": 4.838, "c": 3.22}, "sites": [["Hf", "2a", 0, 0, 0], ["O", "4f", 0.3051, 0.3051, 0]], "relaxed_in": "r²SCAN", "starting_structure": "a calculated one from the Materials Project"}, "ground_state": {"method": "r²SCAN", "program": "our DFT code", "energy_above_hull_meV_per_atom": 41, "magnetic_order": "none"}, "notes_on_the_results": {"notes": ["VASP then ran HSE06 on three of the defect's structures and on the perfect cell, with the atoms held. Those are the states that were stable in r²SCAN or might become so, with any other spin that lay lowest in PBEsol but that neither of the two could hold, and the hybrid hasn't tested any other charge. The valence-band top is the perfect cell's highest level, moved by r²SCAN's step from its k-point to the true top, and the gap of 5.6 eV is HSE06's by our DFT code. These values leave out spin–orbit coupling, which hardly changes the ground state's gap.", "As the Fermi level rises through the gap, the defect's charge goes from +1 to −1. (+1/−1) lies 0.32 eV above the valence-band top and 5.31 eV below the conduction-band bottom. It takes more than one electron at once, but there the charge 0 lies 0.01 eV higher, so near that a negative U isn't shown.", "Counting from the valence-band top, the study from r²SCAN's energies, in the same gap, has (0/−1) at 0.60 eV. That study's energy at a charge of 0 isn't plain r²SCAN's, whose self-interaction tends to spread a carrier. The trapped hole's energy is taken from its orbital, as calculated in the same structure without that carrier.", "At a charge of −1, it has 6 O at 2.13 Å, where Hf had 6 O at 2.09 Å. At a charge of +1, it has 6 O at 1.99 to 2.21 Å, where Hf had 6 O at 2.09 Å, and lies 0.3 Å off the site, and one O atom has moved 1.1 Å off its site, and two O have formed a bond of 1.50 Å.", "At a charge of +1, HSE06 leaves a force of 0.9 eV/Å, net of any in the perfect cell, on an atom, so that state might gain up to some tenths of an eV by relaxing. With self-interaction taken out, the study in r²SCAN traps a hole 0.60 eV from the valence-band top, at a charge of 0. Methods can differ by half an eV or more on such a carrier, even on one structure.", "No starting structure put a second hole into the first one's distortion, so a state with two may lie lower than any here, which would deepen its level or add one.", "HSE06 often makes so wide a gap too narrow, by a few tenths of an eV or, in the widest, by over 2 eV, so levels may lie further from one edge or both than is given, and one just inside the true gap may be missed.", "The remaining notes are on the crystal's structure and ground state.", "The crystal lies 41 meV per atom above another structure of this formula, a measured one (COD 1528988) in space group P2_1/c."]}, "run_times": {"this_property": ["Our DFT code, r²SCAN single point (6 atoms, 175 k-points): 6 s on 4 vCPUs (Intel Xeon).", "Our DFT code, HSE06 single point with band energies (6 atoms, 64 k-points, bands at 1 k-point): 12 s on 16 vCPUs (Intel Xeon).", "Our DFT code, r²SCAN single point with band energies (6 atoms, 250 k-points, bands at 4 k-points): 4 s on 4 vCPUs (Intel Xeon).", "Our DFT code, r²SCAN DFPT Γ-point phonons, permittivity and Born charges with their ground state (6 atoms, 175 k-points, further k-points of its own for the field's response): 26 s on 4 vCPUs (Intel Xeon).", "pydefect, finite-size charge corrections, 15 runs: 2 s each on 4 vCPUs (AMD EPYC), summing to 30 s.", "Its runs, timed or not, include those on the perfect crystal, and the semilocal search for the defect's structures."]}}